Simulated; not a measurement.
{"formula": "ZnMnTi2O6", "space_group": "R3", "property": "refractive index and optical absorption", "method": {"name": "r²SCAN+U by independent particles, moved to HSE06's gap, without excitons, local fields, phonons or spin–orbit coupling", "program": "dft", "known_error": "We have no test on magnets, and in our tests on 54 other crystals with direct gaps over 1.2 eV, it missed the refractive index measured below the gap by 3% on average."}, "notes": ["In a magnet one shift for all transitions is crude, and those within an ion's own shell, which colour many such crystals, are missing.", "The onsets share the error of HSE06's gap. In our tests on 44 magnetic insulators of 3d metals, HSE06 missed the measured gap, mostly an edge of absorption, by 0.7 eV on average, and was usually too wide.", "The remaining notes are on the crystal's structure and ground state.", "In our tests on oxides of divalent Mn or Ni, the gap in r²SCAN with a U was mostly too narrow, by up to 1.8 eV.", "r²SCAN+U can choose the wrong magnetic order, or give one to a crystal that really has none."], "caution": "Some of these results are doubtful; see the notes after them.", "values": {"refractive_index_at_long_wavelengths": 2.23, "electronic_permittivity": 4.99, "refractive_index_at_589_nm": 2.33, "refractive_index_at_589_nm_by_polarisation": {"across c": 2.37, "along c": 2.23}, "birefringence_at_long_wavelengths": 0.129, "birefringence_at_589_nm": 0.144, "abbe_number": 17, "onset_of_direct_absorption_at_1_per_μm_eV": 3.43, "onset_above_band_gap_eV": 0.03, "onset_of_direct_absorption_at_10_per_μm_eV": 3.65, "direct_absorption_at_589_nm_per_μm": 0, "efficiency_of_an_ideal_solar_cell_0.5_μm_thick_by_direct_absorption_percent": 1.5}, "structure": {"cell": {"a": 5.115, "c": 14.069}, "sites": [["Zn", "3a", 0, 0, 0], ["Mn", "3a", 0, 0, 0.2786], ["Ti", "3a", 0, 0, 0.4914], ["Ti", "3a", 0, 0, 0.7855], ["O", "9b", 0.0153, 0.6481, 0.0602], ["O", "9b", 0.0479, 0.3501, 0.5499]], "relaxed_in": "r²SCAN+U (U = 1.7 eV on Mn and 1.4 eV on Ti)", "starting_structure": "a calculated one from the Materials Project"}, "ground_state": {"method": "r²SCAN+U", "program": "dft", "energy_above_hull_meV_per_atom": 9, "magnetic_order": "antiferromagnetic"}, "notes_on_the_results": {"notes": ["Every transition is moved up by 0.95 eV, which makes the least direct gap 3.43 eV, as in HSE06. The band gap in HSE06 is 3.40 eV, and without phonons nothing is absorbed between the two.", "The transition across r²SCAN+U's least direct gap is weak: its Kane energy 2|p|²/m is 0.12 eV, as a mean over polarisations (0.14 across c and 0.08 along c). No transition at that point up to 3.0 eV higher has a mean Kane energy of 1 eV.", "The polarisations' onsets lie close together: their spread, from where one reaches 1 per μm to where all do, is 0.04 eV.", "Up to 10 eV, the mean ε₂, smoothed, has peaks of 2.8 at 4.1 eV, 6.2 at 5.8 eV and 7.2 at 8.2 eV.", "The order of its spins splits polarisations that the given structure makes alike, so the spread of the onsets is unsure, and the birefringence may owe something to that order."]}, "run_times": {"this_property": ["HSE06 single point with band energies (20 atoms, 32 k-points, bands at 4 k-points, spin-polarised): 73 s on 16 vCPUs (AMD EPYC).", "r²SCAN+U single point with independent-particle optics, 2 runs (20 atoms, 216 k-points, spin-polarised): 1.9 min (1 k-point for the optics, 57 empty bands) and 36 min (81 empty bands) on 16 vCPUs (AMD EPYC).", "Together these used 11 vCPU-hours."]}}